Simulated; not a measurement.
{"formula": "Ba2SrGeO", "space_group": "P4/mmm", "property": "orbital make-up of the electronic states", "method": {"name": "r²SCAN+rVV10, with Löwdin's projections of the states", "program": "our DFT code", "known_error": "In our tests on 61 crystals, our DFT code and VASP agreed within 0.05 eV on a centre and 1 point on a share nine times in ten, but another choice of orbitals often changes a share by 10 to 60% of itself, and typically moves a centre by 0.1 eV, or by 0.3 for an early metal's d and 0.7 for a metal's p."}, "notes": ["Our DFT code projects the states on free atoms' orbitals, made orthogonal by Löwdin's method, and our own script averages over energy, so counts and shares are approximate.", "A shell's centre is the mean energy of the middle 80% of its filled states, over all its element's atoms, and its marks are the means around their 10% and 90% points. Its count includes its share of the bonds, so a formally empty shell has one too.", "What a shell has below the lowest energy that is counted, as in the 2s bands of N, O and F, is left out, so its count can be short.", "Energies are from the Fermi level, and states are counted down to −12 eV, or −17 for Ba 5p and Ge 4s. A shell may have gaps between its marks, so its centre is a mean and needn't be a level. Weight in a distant band can pull a mark far out, and the centre too.", "Densities of states are of both spins, and are converged to about 5%, except beside narrow peaks and in dips. Those at the Fermi level are averaged over about 0.1 eV, so beside a steep edge they take in its tail.", "The rest of the states lies in shells that aren't named, such as most elements' outer s, or in no orbital, as between the atoms. Most metals' empty p shells aren't projected on, so their neighbours' counts and shares take in part of that weight.", "The empty d shells of Ba and Sr are projected on for the shares, and not for the counts.", "The d shells of Ba and Sr are wide enough to take in part of the neighbours' states, so their weight at the Fermi level can be too high.", "These states are calculated without spin–orbit coupling, which would split Ba 5p."], "caution": "The crystal's structure or ground state is in some doubt; see the notes after the results.", "values": {"filled_shells": {"Ba 5p": {"electrons_per_atom": 5.9, "centre_eV": -14.02, "lower_mark_eV": -14.5, "upper_mark_eV": -13.6}, "Ge 4s": {"electrons_per_atom": 1.7, "centre_eV": -7.31, "lower_mark_eV": -7.5, "upper_mark_eV": -7.2}, "Ge 4p": {"electrons_per_atom": 4.2, "centre_eV": -1.17, "lower_mark_eV": -1.9, "upper_mark_eV": -0.6}, "O 2p": {"electrons_per_atom": 5.3, "centre_eV": -4.31, "lower_mark_eV": -5.0, "upper_mark_eV": -3.5}}, "states_at_the_fermi_level_per_eV_per_atom": 0.018, "mean_states_per_eV_per_atom_in_ranges_from_the_fermi_level": {"−1.5 to 0 eV": 0.57, "−0.3 to 0 eV": 0.028, "0 to 0.3 eV": 0.063, "0 to 1.5 eV": 0.46}, "shares_at_the_fermi_level_percent": {"Ba 5d": 52, "Ge 4p": 25, "Sr 4d": 18, "the rest": 6}, "states_at_the_fermi_level_per_eV_per_atom_of_its_element": {"Ba 5d": 0.024, "Sr 4d": 0.016, "Ge 4s": 0.0, "Ge 4p": 0.023, "O 2p": 0.0}}, "structure": {"cell": {"a": 5.318, "c": 5.107}, "sites": [["Ba", "2e", 0, 0.5, 0.5], ["Sr", "1a", 0, 0, 0], ["Ge", "1c", 0.5, 0.5, 0], ["O", "1b", 0, 0, 0.5]], "relaxed_in": "r²SCAN+rVV10", "starting_structure": "a calculated one from the Alexandria database"}, "ground_state": {"method": "r²SCAN+rVV10", "program": "our DFT code", "energy_above_hull_meV_per_atom": 78, "magnetic_order": "none"}, "notes_on_the_results": {"notes": ["Within 1.5 eV of the Fermi level the density of states, per eV and atom and averaged over about 0.1 eV, is highest (1.03) at −1.15 eV. It stays above half of that from −1.53 to −0.58 eV, which reaches beyond those 1.5 eV. Within 1.5 eV of the Fermi level it is lowest (0.012) at −0.05 eV.", "The remaining notes are on the crystal's structure and ground state.", "The ground state's bands, in r²SCAN+rVV10, touch or overlap only slightly, and that functional can close a real gap."]}, "run_times": {"this_property": ["Our DFT code, r²SCAN+rVV10 single point with density of states, 2 runs (5 atoms, 7×7×7 k-mesh, 13×13×13 k-mesh for the density of states): 7 to 17 s each on 16 vCPUs.", "Of these, the runs added for the analysis of the shells (methods run: r²SCAN+rVV10) used 1.9 vCPU-minutes.", "Of these, the runs added for the analysis of the Fermi level (methods run: r²SCAN+rVV10) used 4.5 vCPU-minutes.", "A calculation may also rest on runs that weren't added for it."]}}